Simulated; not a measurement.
{"material": "amorphous Ta₀.₉In₀.₁O₂.₄ on GaN", "family": "amorphous insulators on GaN and silicon carbide", "design": {"channel": "GaN", "host": "Ta", "guest": "In", "share": 0.1, "nitrogen": 0}, "what": "one periodic stack of amorphous Ta₀.₉In₀.₁O₂.₄ and GaN(0001), with two interfaces", "formula": "Ga120In3Ta27H18N120O81", "method": "Quenched from the melt with the learned potential PET-MAD, and partly relaxed in r²SCAN with the channel's inner planes held. The barriers use this stack's line-up, HSE06 edges for the channel, and dielectric-dependent PBE0 edges for the vibrating glass. The channel is two mirrored halves, whose backs are capped with hydrogen and face each other across a gap.", "check_against_measurements": {"summary": "Barriers for holes were compared with 18 photoemission values from three groups, mostly of simple oxides on GaN. A change of insulator within one group's values was 0.63 eV off, against 1.03 eV for predicting no change, but among the metal oxides alone it was hardly better than predicting no change. Barriers for electrons failed the same check (1.6 eV off, no better than no change), and oxynitrides, the interface's own dipole and the other properties are unchecked.", "properties": {"barrier for holes": {"bar": "missed, with an error in a change of 0.63 eV, where 0.5 was allowed and predicting no change gives 1.03", "least_change_taken_as_resolved": "0.65 eV"}}, "failed": {"barrier for electrons": "an error in a change of 1.63 eV, against a bar of 0.50 and 1.60 for predicting no change"}}, "known_limit": "Against 12 measured cases on GaN and SiC, ten of this method's conduction edges were within about 0.8 eV, as often high as low. MgO's was about 3 eV too low, and that of an oxide of Al and Ti 1.5 eV too high. So a change in the barrier for electrons between insulators was no better than predicting none.", "caveats": ["By our own rule, a cell is partly crystallised if its cations' strongest Bragg peak is over half a perfect crystal's. Glassy ones have 0.15 to 0.4 of it, and some lie between.", "The hybrid's gaps of these glasses can miss those of real films by about 2 eV either way. Silica's is 9.9 eV against a measured 8.9 (Afanas'ev and Stesmans, 2000), and MgO's barriers on GaN are 2.3 eV for holes and 0.1 for electrons, against a measured 1.2 and 2.8 (Supardan and colleagues, 2019)."], "against_photoemission": "This very pair wasn't compared. In the check's Ta₂O₅ on GaN, the insulator's conduction edge over the channel's valence edge is 0.78 eV above one group's measured value, and the barrier for holes is 0.44 eV above one group's measured value. This design may miss by another amount.", "quench_ps": 13.8, "partly_crystallised": false, "strongest_bragg_peak_of_the_cations": 0.391, "barriers_ev": {"electrons": 0.828, "holes": 1.528}, "r2scan_gap_at_one_k_point_ev": 2.42, "largest_force_left_ev_angstrom": 0.045, "structure_from_learned_potential": {"lattice_angstrom": [[9.567, 5.524, 0.0], [-9.567, 5.524, 0.0], [0.0, 0.0, 46.376]], "sites_fractional": [["Ga", 0.9985, 0.5014, 0.6054], ["Ga", 0.1722, 0.8379, 0.6041], ["Ga", 0.0042, 0.008, 0.6046], ["Ga", 0.1674, 0.3372, 0.6035], ["Ga", 0.3345, 0.6694, 0.6063], ["Ga", 0.3358, 0.1706, 0.605], ["Ga", 0.5093, 0.5051, 0.6051], ["Ga", 0.6716, 0.8394, 0.6064], ["Ga", 0.5045, 0.0036, 0.6045], ["Ga", 0.6689, 0.3351, 0.6038], ["Ga", 0.8394, 0.6765, 0.6041], ["Ga", 0.8362, 0.1708, 0.6041], ["N", 0.167, 0.6666, 0.5915], ["N", 0.3394, 0.0065, 0.591], ["N", 0.1709, 0.1717, 0.5907], ["N", 0.3396, 0.5045, 0.5928], ["N", 0.5025, 0.8341, 0.5917], ["N", 0.5019, 0.3362, 0.5912], ["N", 0.6706, 0.6739, 0.5911], ["N", 0.8357, 0.0037, 0.5907], ["N", 0.669, 0.1679, 0.5902], ["N", 0.8338, 0.5067, 0.591], ["N", 0.0083, 0.8424, 0.5908], ["N", 0.0006, 0.3375, 0.5901], ["Ga", 0.1665, 0.6661, 0.5494], ["Ga", 0.3345, 0.0012, 0.549], ["Ga", 0.1671, 0.1669, 0.5489], ["Ga", 0.3346, 0.5011, 0.5497], ["Ga", 0.5007, 0.8332, 0.5496], ["Ga", 0.5001, 0.3335, 0.5491], ["Ga", 0.6673, 0.6682, 0.5492], ["Ga", 0.8332, 0.0001, 0.5491], ["Ga", 0.6669, 0.1664, 0.5487], ["Ga", 0.8336, 0.5011, 0.5491], ["Ga", 0.0013, 0.8348, 0.5489], ["Ga", 0.9995, 0.3338, 0.5487], ["N", 0.0, 0.5, 0.5352], ["N", 0.1667, 0.8333, 0.5352], ["N", 0.0, 0.0, 0.5352], ["N", 0.1667, 0.3333, 0.5352], ["N", 0.3333, 0.6667, 0.5352], ["N", 0.3333, 0.1667, 0.5352], ["N", 0.5, 0.5, 0.5352], ["N", 0.6667, 0.8333, 0.5352], ["N", 0.5, 0.0, 0.5352], ["N", 0.6667, 0.3333, 0.5352], ["N", 0.8333, 0.6667, 0.5352], ["N", 0.8333, 0.1667, 0.5352], ["Ga", 0.0, 0.5, 0.493], ["Ga", 0.1667, 0.8333, 0.493], ["Ga", 0.0, 0.0, 0.493], ["Ga", 0.1667, 0.3333, 0.493], ["Ga", 0.3333, 0.6667, 0.493], ["Ga", 0.3333, 0.1667, 0.493], ["Ga", 0.5, 0.5, 0.493], ["Ga", 0.6667, 0.8333, 0.493], ["Ga", 0.5, 0.0, 0.493], ["Ga", 0.6667, 0.3333, 0.493], ["Ga", 0.8333, 0.6667, 0.493], ["Ga", 0.8333, 0.1667, 0.493], ["N", 0.1667, 0.6667, 0.4792], ["N", 0.3333, 1.0, 0.4792], ["N", 0.1667, 0.1667, 0.4792], ["N", 0.3333, 0.5, 0.4792], ["N", 0.5, 0.8333, 0.4792], ["N", 0.5, 0.3333, 0.4792], ["N", 0.6667, 0.6667, 0.4792], ["N", 0.8333, 1.0, 0.4792], ["N", 0.6667, 0.1667, 0.4792], ["N", 0.8333, 0.5, 0.4792], ["N", 0.0, 0.8333, 0.4792], ["N", 1.0, 0.3333, 0.4792], ["Ga", 0.1667, 0.6667, 0.437], ["Ga", 0.3333, 1.0, 0.437], ["Ga", 0.1667, 0.1667, 0.437], ["Ga", 0.3333, 0.5, 0.437], ["Ga", 0.5, 0.8333, 0.437], ["Ga", 0.5, 0.3333, 0.437], ["Ga", 0.6667, 0.6667, 0.437], ["Ga", 0.8333, 1.0, 0.437], ["Ga", 0.6667, 0.1667, 0.437], ["Ga", 0.8333, 0.5, 0.437], ["Ga", 0.0, 0.8333, 0.437], ["Ga", 1.0, 0.3333, 0.437], ["N", 0.0, 0.5, 0.4232], ["N", 0.1667, 0.8333, 0.4232], ["N", 0.0, 0.0, 0.4232], ["N", 0.1667, 0.3333, 0.4232], ["N", 0.3333, 0.6667, 0.4232], ["N", 0.3333, 0.1667, 0.4232], ["N", 0.5, 0.5, 0.4232], ["N", 0.6667, 0.8333, 0.4232], ["N", 0.5, 0.0, 0.4232], ["N", 0.6667, 0.3333, 0.4232], ["N", 0.8333, 0.6667, 0.4232], ["N", 0.8333, 0.1667, 0.4232], ["Ga", 0.0, 0.5, 0.381], ["Ga", 0.1667, 0.8333, 0.381], ["Ga", 0.0, 0.0, 0.381], ["Ga", 0.1667, 0.3333, 0.381], ["Ga", 0.3333, 0.6667, 0.381], ["Ga", 0.3333, 0.1667, 0.381], ["Ga", 0.5, 0.5, 0.381], ["Ga", 0.6667, 0.8333, 0.381], ["Ga", 0.5, 0.0, 0.381], ["Ga", 0.6667, 0.3333, 0.381], ["Ga", 0.8333, 0.6667, 0.381], ["Ga", 0.8333, 0.1667, 0.381], ["N", 0.1667, 0.6667, 0.3672], ["N", 0.3333, 1.0, 0.3672], ["N", 0.1667, 0.1667, 0.3672], ["N", 0.3333, 0.5, 0.3672], ["N", 0.5, 0.8333, 0.3672], ["N", 0.5, 0.3333, 0.3672], ["N", 0.6667, 0.6667, 0.3672], ["N", 0.8333, 1.0, 0.3672], ["N", 0.6667, 0.1667, 0.3672], ["N", 0.8333, 0.5, 0.3672], ["N", 0.0, 0.8333, 0.3672], ["N", 1.0, 0.3333, 0.3672], ["H", 0.3333, 1.0, 0.3452], ["H", 0.1667, 0.1667, 0.3452], ["H", 0.3333, 0.5, 0.3452], ["H", 0.5, 0.8333, 0.3452], ["H", 0.6667, 0.6667, 0.3452], ["H", 0.6667, 0.1667, 0.3452], ["H", 0.8333, 0.5, 0.3452], ["H", 0.0, 0.8333, 0.3452], ["H", 1.0, 0.3333, 0.3452], ["Ga", 0.9973, 0.4962, 0.9988], ["Ga", 0.1664, 0.8332, 0.0007], ["Ga", 0.9989, 0.0013, 0.0003], ["Ga", 0.1653, 0.3345, 0.0007], ["Ga", 0.3313, 0.6687, 0.001], ["Ga", 0.3331, 0.1712, 0.9989], ["Ga", 0.4976, 0.5033, 0.0006], ["Ga", 0.6657, 0.8345, 0.0009], ["Ga", 0.499, 0.0047, 1.0], ["Ga", 0.6657, 0.3353, 0.0019], ["Ga", 0.8328, 0.668, 0.0004], ["Ga", 0.8314, 0.1669, 0.9999], ["N", 0.1623, 0.6637, 0.0138], ["N", 0.3321, 0.0043, 0.0137], ["N", 0.1658, 0.1662, 0.0135], ["N", 0.3304, 0.5023, 0.0146], ["N", 0.5001, 0.8379, 0.0137], ["N", 0.4981, 0.3366, 0.014], ["N", 0.6659, 0.6676, 0.0144], ["N", 0.832, 0.0008, 0.014], ["N", 0.665, 0.1673, 0.0145], ["N", 0.8336, 0.5022, 0.0136], ["N", 0.0006, 0.8349, 0.0138], ["N", 0.9986, 0.3318, 0.0142], ["Ga", 0.1657, 0.6657, 0.0558], ["Ga", 0.3334, 0.0011, 0.0557], ["Ga", 0.1669, 0.1665, 0.0557], ["Ga", 0.3329, 0.5003, 0.0562], ["Ga", 0.5003, 0.8343, 0.0559], ["Ga", 0.4994, 0.3336, 0.0559], ["Ga", 0.6666, 0.6665, 0.0561], ["Ga", 0.8333, 0.0004, 0.0559], ["Ga", 0.6665, 0.1662, 0.0561], ["Ga", 0.834, 0.5006, 0.0558], ["Ga", 0.0003, 0.8337, 0.0558], ["Ga", 0.9999, 0.3332, 0.0558], ["N", 0.0, 0.5, 0.0698], ["N", 0.1667, 0.8333, 0.0698], ["N", 0.0, 0.0, 0.0698], ["N", 0.1667, 0.3333, 0.0698], ["N", 0.3333, 0.6667, 0.0698], ["N", 0.3333, 0.1667, 0.0698], ["N", 0.5, 0.5, 0.0698], ["N", 0.6667, 0.8333, 0.0698], ["N", 0.5, 0.0, 0.0698], ["N", 0.6667, 0.3333, 0.0698], ["N", 0.8333, 0.6667, 0.0698], ["N", 0.8333, 0.1667, 0.0698], ["Ga", 0.0, 0.5, 0.112], ["Ga", 0.1667, 0.8333, 0.112], ["Ga", 0.0, 0.0, 0.112], ["Ga", 0.1667, 0.3333, 0.112], ["Ga", 0.3333, 0.6667, 0.112], ["Ga", 0.3333, 0.1667, 0.112], ["Ga", 0.5, 0.5, 0.112], ["Ga", 0.6667, 0.8333, 0.112], ["Ga", 0.5, 0.0, 0.112], ["Ga", 0.6667, 0.3333, 0.112], ["Ga", 0.8333, 0.6667, 0.112], ["Ga", 0.8333, 0.1667, 0.112], ["N", 0.1667, 0.6667, 0.1258], ["N", 0.3333, 1.0, 0.1258], ["N", 0.1667, 0.1667, 0.1258], ["N", 0.3333, 0.5, 0.1258], ["N", 0.5, 0.8333, 0.1258], ["N", 0.5, 0.3333, 0.1258], ["N", 0.6667, 0.6667, 0.1258], ["N", 0.8333, 1.0, 0.1258], ["N", 0.6667, 0.1667, 0.1258], ["N", 0.8333, 0.5, 0.1258], ["N", 0.0, 0.8333, 0.1258], ["N", 1.0, 0.3333, 0.1258], ["Ga", 0.1667, 0.6667, 0.168], ["Ga", 0.3333, 1.0, 0.168], ["Ga", 0.1667, 0.1667, 0.168], ["Ga", 0.3333, 0.5, 0.168], ["Ga", 0.5, 0.8333, 0.168], ["Ga", 0.5, 0.3333, 0.168], ["Ga", 0.6667, 0.6667, 0.168], ["Ga", 0.8333, 1.0, 0.168], ["Ga", 0.6667, 0.1667, 0.168], ["Ga", 0.8333, 0.5, 0.168], ["Ga", 0.0, 0.8333, 0.168], ["Ga", 1.0, 0.3333, 0.168], ["N", 0.0, 0.5, 0.1818], ["N", 0.1667, 0.8333, 0.1818], ["N", 0.0, 0.0, 0.1818], ["N", 0.1667, 0.3333, 0.1818], ["N", 0.3333, 0.6667, 0.1818], ["N", 0.3333, 0.1667, 0.1818], ["N", 0.5, 0.5, 0.1818], ["N", 0.6667, 0.8333, 0.1818], ["N", 0.5, 0.0, 0.1818], ["N", 0.6667, 0.3333, 0.1818], ["N", 0.8333, 0.6667, 0.1818], ["N", 0.8333, 0.1667, 0.1818], ["Ga", 0.0, 0.5, 0.224], ["Ga", 0.1667, 0.8333, 0.224], ["Ga", 0.0, 0.0, 0.224], ["Ga", 0.1667, 0.3333, 0.224], ["Ga", 0.3333, 0.6667, 0.224], ["Ga", 0.3333, 0.1667, 0.224], ["Ga", 0.5, 0.5, 0.224], ["Ga", 0.6667, 0.8333, 0.224], ["Ga", 0.5, 0.0, 0.224], ["Ga", 0.6667, 0.3333, 0.224], ["Ga", 0.8333, 0.6667, 0.224], ["Ga", 0.8333, 0.1667, 0.224], ["N", 0.1667, 0.6667, 0.2378], ["N", 0.3333, 1.0, 0.2378], ["N", 0.1667, 0.1667, 0.2378], ["N", 0.3333, 0.5, 0.2378], ["N", 0.5, 0.8333, 0.2378], ["N", 0.5, 0.3333, 0.2378], ["N", 0.6667, 0.6667, 0.2378], ["N", 0.8333, 1.0, 0.2378], ["N", 0.6667, 0.1667, 0.2378], ["N", 0.8333, 0.5, 0.2378], ["N", 0.0, 0.8333, 0.2378], ["N", 1.0, 0.3333, 0.2378], ["H", 0.3333, 1.0, 0.2598], ["H", 0.1667, 0.1667, 0.2598], ["H", 0.3333, 0.5, 0.2598], ["H", 0.5, 0.8333, 0.2598], ["H", 0.6667, 0.6667, 0.2598], ["H", 0.6667, 0.1667, 0.2598], ["H", 0.8333, 0.5, 0.2598], ["H", 0.0, 0.8333, 0.2598], ["H", 1.0, 0.3333, 0.2598], ["O", 0.3573, 0.7026, 0.9615], ["O", 0.4601, 0.8022, 0.9158], ["O", 0.3282, 0.1795, 0.645], ["O", 0.8024, 0.1503, 0.7748], ["Ta", 0.3281, 0.8436, 0.9352], ["O", 0.2136, 0.853, 0.6424], ["O", 0.8789, 0.4829, 0.9097], ["O", 0.3233, 0.0051, 0.6898], ["Ta", 0.2952, 0.32, 0.9332], ["Ta", 0.8692, 0.8624, 0.669], ["Ta", 0.8334, 0.8348, 0.94], ["O", 0.3506, 0.3914, 0.7445], ["O", 0.2509, 0.8713, 0.7535], ["In", 0.3718, 0.0168, 0.8675], ["Ta", 0.9142, 0.0689, 0.7671], ["O", 0.3775, 0.3897, 0.8632], ["O", 0.0903, 0.1873, 0.7537], ["O", 0.9775, 0.4603, 0.9603], ["O", 0.1959, 0.7501, 0.6995], ["O", 0.2504, 0.0911, 0.731], ["O", 0.9941, 0.0315, 0.6443], ["O", 0.4749, 0.5187, 0.9618], ["O", 0.6516, 0.3146, 0.9625], ["O", 0.6284, 0.929, 0.8124], ["Ta", 0.0686, 0.987, 0.8255], ["O", 0.9692, 0.9831, 0.9606], ["O", 0.5762, 0.1531, 0.8109], ["O", 0.6527, 0.6993, 0.9143], ["O", 0.7098, 0.5713, 0.8734], ["O", 0.3546, 0.8085, 0.8056], ["O", 0.841, 0.945, 0.9012], ["O", 0.3726, 0.0159, 0.9125], ["Ta", 0.0138, 0.2083, 0.6694], ["O", 0.5661, 0.5166, 0.6438], ["O", 0.6894, 0.1685, 0.6888], ["O", 0.841, 0.0191, 0.6886], ["O", 0.355, 0.2026, 0.9583], ["O", 0.1804, 0.3233, 0.9615], ["O", 0.4821, 0.333, 0.6945], ["Ta", 0.1579, 0.8809, 0.7174], ["O", 0.1943, 0.0656, 0.7926], ["O", 0.0337, 0.9032, 0.6923], ["Ta", 0.5191, 0.191, 0.9357], ["Ta", 0.8477, 0.7171, 0.7663], ["O", 0.699, 0.8667, 0.6465], ["O", 0.6682, 0.8179, 0.9605], ["O", 0.4776, 0.0172, 0.9595], ["O", 0.1638, 0.2045, 0.69], ["O", 0.953, 0.8089, 0.7981], ["O", 0.1694, 0.2027, 0.9073], ["O", 0.6346, 0.636, 0.7566], ["O", 0.5107, 0.9819, 0.6445], ["O", 0.4288, 0.8709, 0.8608], ["O", 0.8354, 0.6933, 0.961], ["Ta", 0.4847, 0.6621, 0.9349], ["O", 0.8182, 0.1714, 0.9609], ["O", 0.505, 0.8741, 0.6927], ["O", 0.6104, 0.7588, 0.8575], ["Ta", 0.5415, 0.3912, 0.8716], ["O", 0.369, 0.67, 0.7514], ["In", 0.9996, 0.5062, 0.8234], ["Ta", 0.9924, 0.6525, 0.8948], ["O", 0.3544, 0.502, 0.9146], ["O", 0.7458, 0.7111, 0.6934], ["O", 0.9056, 0.8725, 0.8502], ["O", 0.8094, 0.3467, 0.8121], ["O", 0.0918, 0.5933, 0.7847], ["O", 0.8629, 0.7357, 0.642], ["Ta", 0.4657, 0.5764, 0.7389], ["O", 0.6711, 0.2131, 0.9149], ["O", 0.8237, 0.143, 0.8492], ["O", 0.002, 0.6309, 0.8555], ["O", 0.0939, 0.4006, 0.8388], ["O", 0.9661, 0.2861, 0.908], ["Ta", 0.6348, 0.3494, 0.7982], ["O", 0.921, 0.7708, 0.9058], ["O", 0.6703, 0.3072, 0.6423], ["O", 0.1901, 0.9529, 0.8468], ["Ta", 0.3164, 0.1746, 0.6842], ["O", 0.8396, 0.8864, 0.7536], ["Ta", 0.3328, 0.8304, 0.6673], ["O", 0.1336, 0.3289, 0.642], ["Ta", 0.7362, 0.1321, 0.8149], ["O", 0.2712, 0.3308, 0.7979], ["O", 0.1198, 0.1661, 0.8457], ["O", 0.3321, 0.6881, 0.6461], ["Ta", 0.8612, 0.3152, 0.9342], ["O", 0.581, 0.4178, 0.8276], ["Ta", 0.6626, 0.0034, 0.6726], ["Ta", 0.2627, 0.7321, 0.7724], ["O", 0.4884, 0.5719, 0.7], ["O", 0.7664, 0.4763, 0.6882], ["Ta", 0.2512, 0.3854, 0.8334], ["O", 0.3693, 0.5875, 0.8279], ["O", 0.9572, 0.4769, 0.6438], ["O", 0.9397, 0.0471, 0.8045], ["O", 0.4851, 0.3302, 0.9126], ["In", 0.9768, 0.1456, 0.8808], ["Ta", 0.8155, 0.3534, 0.6688], ["Ta", 0.7633, 0.7705, 0.8767], ["O", 0.8323, 0.1712, 0.6445], ["Ta", 0.6216, 0.5219, 0.6808], ["O", 0.7686, 0.5233, 0.7793], ["Ta", 0.4812, 0.787, 0.8342], ["Ta", 0.2798, 0.2076, 0.7644], ["O", 0.1948, 0.8286, 0.962], ["O", 0.1775, 0.7317, 0.908], ["O", 0.5249, 0.2201, 0.8649], ["O", 0.4772, 0.2741, 0.773], ["O", 0.9652, 0.3233, 0.6893], ["O", 0.9832, 0.747, 0.7393]]}, "structure_after_r2scan": {"lattice_angstrom": [[9.567, 5.524, 0.0], [-9.567, 5.524, 0.0], [0.0, 0.0, 46.376]], "sites_fractional": [["Ga", 0.9975, 0.4985, 0.6054], ["Ga", 0.1713, 0.8348, 0.6038], ["Ga", 0.0028, 0.0045, 0.6047], ["Ga", 0.1661, 0.3341, 0.6035], ["Ga", 0.3335, 0.6662, 0.6057], ["Ga", 0.3341, 0.1672, 0.605], ["Ga", 0.5081, 0.5018, 0.6049], ["Ga", 0.6704, 0.8362, 0.6062], ["Ga", 0.5032, 0.0005, 0.6044], ["Ga", 0.6678, 0.332, 0.6042], ["Ga", 0.8381, 0.673, 0.6038], ["Ga", 0.8351, 0.1675, 0.6041], ["N", 0.1658, 0.6634, 0.5913], ["N", 0.3386, 0.0037, 0.5909], ["N", 0.1695, 0.1686, 0.5908], ["N", 0.3384, 0.5011, 0.5926], ["N", 0.5017, 0.8317, 0.5915], ["N", 0.5009, 0.3328, 0.5912], ["N", 0.6694, 0.6708, 0.5911], ["N", 0.8349, 0.0009, 0.5907], ["N", 0.6682, 0.1655, 0.5904], ["N", 0.8329, 0.5034, 0.5911], ["N", 0.0071, 0.8396, 0.5908], ["N", 0.9996, 0.3347, 0.5902], ["Ga", 0.1663, 0.6657, 0.5493], ["Ga", 0.3345, 0.001, 0.549], ["Ga", 0.1669, 0.1665, 0.5489], ["Ga", 0.3344, 0.5006, 0.5496], ["Ga", 0.5006, 0.833, 0.5494], ["Ga", 0.5, 0.333, 0.5491], ["Ga", 0.667, 0.6678, 0.5491], ["Ga", 0.8332, 0.9999, 0.549], ["Ga", 0.6668, 0.1662, 0.5488], ["Ga", 0.8335, 0.5005, 0.5491], ["Ga", 0.0012, 0.8346, 0.5489], ["Ga", 0.9994, 0.3336, 0.5487], ["N", 0.0, 0.5, 0.5352], ["N", 0.1667, 0.8333, 0.5352], ["N", 0.0, 0.0, 0.5352], ["N", 0.1667, 0.3333, 0.5352], ["N", 0.3333, 0.6667, 0.5352], ["N", 0.3333, 0.1667, 0.5352], ["N", 0.5, 0.5, 0.5352], ["N", 0.6667, 0.8333, 0.5352], ["N", 0.5, 0.0, 0.5352], ["N", 0.6667, 0.3333, 0.5352], ["N", 0.8333, 0.6667, 0.5352], ["N", 0.8333, 0.1667, 0.5352], ["Ga", 0.0, 0.5, 0.493], ["Ga", 0.1667, 0.8333, 0.493], ["Ga", 0.0, 0.0, 0.493], ["Ga", 0.1667, 0.3333, 0.493], ["Ga", 0.3333, 0.6667, 0.493], ["Ga", 0.3333, 0.1667, 0.493], ["Ga", 0.5, 0.5, 0.493], ["Ga", 0.6667, 0.8333, 0.493], ["Ga", 0.5, 0.0, 0.493], ["Ga", 0.6667, 0.3333, 0.493], ["Ga", 0.8333, 0.6667, 0.493], ["Ga", 0.8333, 0.1667, 0.493], ["N", 0.1667, 0.6667, 0.4792], ["N", 0.3333, 1.0, 0.4792], ["N", 0.1667, 0.1667, 0.4792], ["N", 0.3333, 0.5, 0.4792], ["N", 0.5, 0.8333, 0.4792], ["N", 0.5, 0.3333, 0.4792], ["N", 0.6667, 0.6667, 0.4792], ["N", 0.8333, 1.0, 0.4792], ["N", 0.6667, 0.1667, 0.4792], ["N", 0.8333, 0.5, 0.4792], ["N", 0.0, 0.8333, 0.4792], ["N", 1.0, 0.3333, 0.4792], ["Ga", 0.1667, 0.6667, 0.437], ["Ga", 0.3333, 1.0, 0.437], ["Ga", 0.1667, 0.1667, 0.437], ["Ga", 0.3333, 0.5, 0.437], ["Ga", 0.5, 0.8333, 0.437], ["Ga", 0.5, 0.3333, 0.437], ["Ga", 0.6667, 0.6667, 0.437], ["Ga", 0.8333, 1.0, 0.437], ["Ga", 0.6667, 0.1667, 0.437], ["Ga", 0.8333, 0.5, 0.437], ["Ga", 0.0, 0.8333, 0.437], ["Ga", 1.0, 0.3333, 0.437], ["N", 0.0, 0.5, 0.4232], ["N", 0.1667, 0.8333, 0.4232], ["N", 0.0, 0.0, 0.4232], ["N", 0.1667, 0.3333, 0.4232], ["N", 0.3333, 0.6667, 0.4232], ["N", 0.3333, 0.1667, 0.4232], ["N", 0.5, 0.5, 0.4232], ["N", 0.6667, 0.8333, 0.4232], ["N", 0.5, 0.0, 0.4232], ["N", 0.6667, 0.3333, 0.4232], ["N", 0.8333, 0.6667, 0.4232], ["N", 0.8333, 0.1667, 0.4232], ["Ga", 0.0, 0.5, 0.381], ["Ga", 0.1667, 0.8333, 0.381], ["Ga", 0.0, 0.0, 0.381], ["Ga", 0.1667, 0.3333, 0.381], ["Ga", 0.3333, 0.6667, 0.381], ["Ga", 0.3333, 0.1667, 0.381], ["Ga", 0.5, 0.5, 0.381], ["Ga", 0.6667, 0.8333, 0.381], ["Ga", 0.5, 0.0, 0.381], ["Ga", 0.6667, 0.3333, 0.381], ["Ga", 0.8333, 0.6667, 0.381], ["Ga", 0.8333, 0.1667, 0.381], ["N", 0.1667, 0.6667, 0.3672], ["N", 0.3333, 1.0, 0.3672], ["N", 0.1667, 0.1667, 0.3672], ["N", 0.3333, 0.5, 0.3672], ["N", 0.5, 0.8333, 0.3672], ["N", 0.5, 0.3333, 0.3672], ["N", 0.6667, 0.6667, 0.3672], ["N", 0.8333, 1.0, 0.3672], ["N", 0.6667, 0.1667, 0.3672], ["N", 0.8333, 0.5, 0.3672], ["N", 0.0, 0.8333, 0.3672], ["N", 1.0, 0.3333, 0.3672], ["H", 0.3333, 1.0, 0.3452], ["H", 0.1667, 0.1667, 0.3452], ["H", 0.3333, 0.5, 0.3452], ["H", 0.5, 0.8333, 0.3452], ["H", 0.6667, 0.6667, 0.3452], ["H", 0.6667, 0.1667, 0.3452], ["H", 0.8333, 0.5, 0.3452], ["H", 0.0, 0.8333, 0.3452], ["H", 1.0, 0.3333, 0.3452], ["Ga", 0.9963, 0.4936, 0.9988], ["Ga", 0.1658, 0.8312, 0.0009], ["Ga", 0.998, 0.9991, 0.0002], ["Ga", 0.1649, 0.3322, 0.0005], ["Ga", 0.3303, 0.6661, 0.0012], ["Ga", 0.3326, 0.1688, 0.999], ["Ga", 0.4972, 0.5012, 0.0006], ["Ga", 0.6653, 0.8325, 0.0008], ["Ga", 0.4984, 0.0022, 0.0002], ["Ga", 0.6649, 0.3328, 0.0015], ["Ga", 0.8324, 0.6664, 0.0005], ["Ga", 0.8306, 0.1644, 0.0004], ["N", 0.1616, 0.6615, 0.0138], ["N", 0.3319, 0.0024, 0.0137], ["N", 0.1655, 0.1644, 0.0134], ["N", 0.33, 0.5001, 0.0145], ["N", 0.4995, 0.8356, 0.0136], ["N", 0.4979, 0.3346, 0.0138], ["N", 0.6653, 0.6659, 0.0143], ["N", 0.8315, 0.9984, 0.0141], ["N", 0.6643, 0.1654, 0.0145], ["N", 0.8327, 0.4999, 0.0134], ["N", 0.0003, 0.8333, 0.0138], ["N", 0.9985, 0.3296, 0.0142], ["Ga", 0.1655, 0.6653, 0.0558], ["Ga", 0.3334, 0.0009, 0.0558], ["Ga", 0.1668, 0.1663, 0.0557], ["Ga", 0.3327, 0.4999, 0.0562], ["Ga", 0.5003, 0.8341, 0.0559], ["Ga", 0.4994, 0.3334, 0.0559], ["Ga", 0.6665, 0.6664, 0.0561], ["Ga", 0.8332, 0.0001, 0.056], ["Ga", 0.6664, 0.1661, 0.0562], ["Ga", 0.8338, 0.5003, 0.0557], ["Ga", 0.0002, 0.8335, 0.0559], ["Ga", 1.0, 0.333, 0.0559], ["N", 0.0, 0.5, 0.0698], ["N", 0.1667, 0.8333, 0.0698], ["N", 0.0, 0.0, 0.0698], ["N", 0.1667, 0.3333, 0.0698], ["N", 0.3333, 0.6667, 0.0698], ["N", 0.3333, 0.1667, 0.0698], ["N", 0.5, 0.5, 0.0698], ["N", 0.6667, 0.8333, 0.0698], ["N", 0.5, 0.0, 0.0698], ["N", 0.6667, 0.3333, 0.0698], ["N", 0.8333, 0.6667, 0.0698], ["N", 0.8333, 0.1667, 0.0698], ["Ga", 0.0, 0.5, 0.112], ["Ga", 0.1667, 0.8333, 0.112], ["Ga", 0.0, 0.0, 0.112], ["Ga", 0.1667, 0.3333, 0.112], ["Ga", 0.3333, 0.6667, 0.112], ["Ga", 0.3333, 0.1667, 0.112], ["Ga", 0.5, 0.5, 0.112], ["Ga", 0.6667, 0.8333, 0.112], ["Ga", 0.5, 0.0, 0.112], ["Ga", 0.6667, 0.3333, 0.112], ["Ga", 0.8333, 0.6667, 0.112], ["Ga", 0.8333, 0.1667, 0.112], ["N", 0.1667, 0.6667, 0.1258], ["N", 0.3333, 1.0, 0.1258], ["N", 0.1667, 0.1667, 0.1258], ["N", 0.3333, 0.5, 0.1258], ["N", 0.5, 0.8333, 0.1258], ["N", 0.5, 0.3333, 0.1258], ["N", 0.6667, 0.6667, 0.1258], ["N", 0.8333, 1.0, 0.1258], ["N", 0.6667, 0.1667, 0.1258], ["N", 0.8333, 0.5, 0.1258], ["N", 0.0, 0.8333, 0.1258], ["N", 1.0, 0.3333, 0.1258], ["Ga", 0.1667, 0.6667, 0.168], ["Ga", 0.3333, 1.0, 0.168], ["Ga", 0.1667, 0.1667, 0.168], ["Ga", 0.3333, 0.5, 0.168], ["Ga", 0.5, 0.8333, 0.168], ["Ga", 0.5, 0.3333, 0.168], ["Ga", 0.6667, 0.6667, 0.168], ["Ga", 0.8333, 1.0, 0.168], ["Ga", 0.6667, 0.1667, 0.168], ["Ga", 0.8333, 0.5, 0.168], ["Ga", 0.0, 0.8333, 0.168], ["Ga", 1.0, 0.3333, 0.168], ["N", 0.0, 0.5, 0.1818], ["N", 0.1667, 0.8333, 0.1818], ["N", 0.0, 0.0, 0.1818], ["N", 0.1667, 0.3333, 0.1818], ["N", 0.3333, 0.6667, 0.1818], ["N", 0.3333, 0.1667, 0.1818], ["N", 0.5, 0.5, 0.1818], ["N", 0.6667, 0.8333, 0.1818], ["N", 0.5, 0.0, 0.1818], ["N", 0.6667, 0.3333, 0.1818], ["N", 0.8333, 0.6667, 0.1818], ["N", 0.8333, 0.1667, 0.1818], ["Ga", 0.0, 0.5, 0.224], ["Ga", 0.1667, 0.8333, 0.224], ["Ga", 0.0, 0.0, 0.224], ["Ga", 0.1667, 0.3333, 0.224], ["Ga", 0.3333, 0.6667, 0.224], ["Ga", 0.3333, 0.1667, 0.224], ["Ga", 0.5, 0.5, 0.224], ["Ga", 0.6667, 0.8333, 0.224], ["Ga", 0.5, 0.0, 0.224], ["Ga", 0.6667, 0.3333, 0.224], ["Ga", 0.8333, 0.6667, 0.224], ["Ga", 0.8333, 0.1667, 0.224], ["N", 0.1667, 0.6667, 0.2378], ["N", 0.3333, 1.0, 0.2378], ["N", 0.1667, 0.1667, 0.2378], ["N", 0.3333, 0.5, 0.2378], ["N", 0.5, 0.8333, 0.2378], ["N", 0.5, 0.3333, 0.2378], ["N", 0.6667, 0.6667, 0.2378], ["N", 0.8333, 1.0, 0.2378], ["N", 0.6667, 0.1667, 0.2378], ["N", 0.8333, 0.5, 0.2378], ["N", 0.0, 0.8333, 0.2378], ["N", 1.0, 0.3333, 0.2378], ["H", 0.3333, 1.0, 0.2598], ["H", 0.1667, 0.1667, 0.2598], ["H", 0.3333, 0.5, 0.2598], ["H", 0.5, 0.8333, 0.2598], ["H", 0.6667, 0.6667, 0.2598], ["H", 0.6667, 0.1667, 0.2598], ["H", 0.8333, 0.5, 0.2598], ["H", 0.0, 0.8333, 0.2598], ["H", 1.0, 0.3333, 0.2598], ["O", 0.3536, 0.6945, 0.9615], ["O", 0.459, 0.796, 0.9159], ["O", 0.3228, 0.1674, 0.645], ["O", 0.7954, 0.1266, 0.7735], ["Ta", 0.3239, 0.8338, 0.9357], ["O", 0.2117, 0.844, 0.642], ["O", 0.8746, 0.4708, 0.9104], ["O", 0.3189, 0.9905, 0.6895], ["Ta", 0.2957, 0.3144, 0.9332], ["Ta", 0.8638, 0.8505, 0.6692], ["Ta", 0.8323, 0.8295, 0.94], ["O", 0.3537, 0.3696, 0.7454], ["O", 0.2456, 0.8502, 0.7524], ["In", 0.3689, 0.997, 0.8672], ["Ta", 0.9113, 0.0498, 0.7663], ["O", 0.379, 0.3738, 0.8625], ["O", 0.0898, 0.1699, 0.7542], ["O", 0.9737, 0.4505, 0.9606], ["O", 0.1899, 0.7353, 0.698], ["O", 0.2457, 0.0722, 0.7308], ["O", 0.9903, 0.0222, 0.6445], ["O", 0.4744, 0.5121, 0.9617], ["O", 0.6503, 0.3062, 0.9622], ["O", 0.6328, 0.9097, 0.8138], ["Ta", 0.0626, 0.9683, 0.8258], ["O", 0.9673, 0.978, 0.9606], ["O", 0.5811, 0.1323, 0.8121], ["O", 0.651, 0.6899, 0.9147], ["O", 0.7094, 0.5555, 0.8743], ["O", 0.3665, 0.796, 0.8028], ["O", 0.8402, 0.9324, 0.9006], ["O", 0.3702, 0.0049, 0.9123], ["Ta", 0.0125, 0.1975, 0.6694], ["O", 0.5612, 0.5061, 0.6436], ["O", 0.6878, 0.1608, 0.6888], ["O", 0.8377, 0.0095, 0.6886], ["O", 0.3539, 0.1963, 0.9583], ["O", 0.1811, 0.3195, 0.9614], ["O", 0.4812, 0.3167, 0.6937], ["Ta", 0.1518, 0.8631, 0.7171], ["O", 0.1862, 0.0414, 0.7924], ["O", 0.0271, 0.8885, 0.6922], ["Ta", 0.5164, 0.1808, 0.9357], ["Ta", 0.8427, 0.6966, 0.7661], ["O", 0.6964, 0.8596, 0.6463], ["O", 0.667, 0.8132, 0.9604], ["O", 0.4748, 0.0092, 0.9597], ["O", 0.1608, 0.193, 0.6903], ["O", 0.9458, 0.7886, 0.798], ["O", 0.169, 0.1965, 0.9074], ["O", 0.6299, 0.6201, 0.7577], ["O", 0.5091, 0.9762, 0.6444], ["O", 0.4136, 0.8427, 0.8597], ["O", 0.834, 0.6877, 0.961], ["Ta", 0.4835, 0.6555, 0.9348], ["O", 0.8138, 0.1599, 0.9614], ["O", 0.5021, 0.8648, 0.6922], ["O", 0.6036, 0.7368, 0.8579], ["Ta", 0.5422, 0.3739, 0.8712], ["O", 0.3567, 0.6419, 0.7499], ["In", 0.9996, 0.4881, 0.8246], ["Ta", 0.9879, 0.6391, 0.8951], ["O", 0.3547, 0.4956, 0.9142], ["O", 0.7388, 0.6981, 0.693], ["O", 0.899, 0.8519, 0.8497], ["O", 0.8148, 0.3275, 0.8106], ["O", 0.0934, 0.5774, 0.7862], ["O", 0.8594, 0.7259, 0.642], ["Ta", 0.462, 0.5557, 0.7391], ["O", 0.6678, 0.2008, 0.9149], ["O", 0.8269, 0.1301, 0.8498], ["O", 0.9984, 0.614, 0.856], ["O", 0.0949, 0.3837, 0.8405], ["O", 0.9611, 0.2738, 0.9085], ["Ta", 0.6366, 0.3268, 0.7979], ["O", 0.917, 0.7574, 0.9061], ["O", 0.6707, 0.3062, 0.6428], ["O", 0.185, 0.9345, 0.8469], ["Ta", 0.3124, 0.1604, 0.6842], ["O", 0.8382, 0.8674, 0.7532], ["Ta", 0.3304, 0.8206, 0.6668], ["O", 0.1313, 0.3182, 0.642], ["Ta", 0.742, 0.1126, 0.8147], ["O", 0.2683, 0.308, 0.7983], ["O", 0.1162, 0.1465, 0.8457], ["O", 0.3311, 0.6795, 0.6456], ["Ta", 0.8569, 0.3039, 0.9348], ["O", 0.5885, 0.3985, 0.8278], ["Ta", 0.6599, 0.9957, 0.6724], ["Ta", 0.26, 0.7123, 0.7716], ["O", 0.4856, 0.5507, 0.7004], ["O", 0.7679, 0.4673, 0.6893], ["Ta", 0.2506, 0.3671, 0.8334], ["O", 0.3673, 0.5678, 0.8263], ["O", 0.9572, 0.47, 0.6439], ["O", 0.9338, 0.0309, 0.8043], ["O", 0.4813, 0.3177, 0.9122], ["In", 0.9768, 0.1356, 0.8814], ["Ta", 0.8167, 0.3461, 0.669], ["Ta", 0.7589, 0.7536, 0.8769], ["O", 0.8297, 0.1637, 0.6445], ["Ta", 0.6196, 0.5068, 0.6802], ["O", 0.7638, 0.5004, 0.7782], ["Ta", 0.4776, 0.7668, 0.8336], ["Ta", 0.2769, 0.1857, 0.7648], ["O", 0.1922, 0.8237, 0.9623], ["O", 0.1729, 0.7202, 0.9088], ["O", 0.5215, 0.2007, 0.8653], ["O", 0.4721, 0.2454, 0.7745], ["O", 0.9646, 0.314, 0.6891], ["O", 0.9781, 0.7275, 0.7388]]}, "definitions": "The barrier for holes is the channel's valence edge less the insulator's, and that for electrons is the insulator's conduction edge less the channel's. By our own rule, the glass's valence edge passes over one filled level for every 20 anions, which in oxides usually puts it 0.2 to 0.7 eV under the highest, and with nitrogen can put it further. Its conduction edge passes over up to as many empty levels that are spread over fewer than ten atoms.", "run_times": ["r²SCAN and HSE06 on the channel's crystal (4 atoms): 11 s on 16 vCPUs (Intel Xeon).", "melt, quench and vibrations of the glass with PET-MAD, 6 runs (102 atoms): 977 to 1,163 s each on 4 vCPUs (Intel Xeon).", "r²SCAN relaxation of the glass in the DFT code, 6 runs (102 atoms): 359 to 1,834 s each on 16 vCPUs (Intel Xeon).", "levels of the glass in the DFT code, once with HSE06 and twice with dielectric-dependent PBE0, 6 runs (102 atoms): 379 to 1,268 s each on 16 vCPUs (Intel Xeon).", "melt and quench of the insulator on the channel with PET-MAD, 10 runs (279 atoms): 822 to 1,448 s each on 16 vCPUs (AMD EPYC, Intel Xeon).", "r²SCAN relaxation of the stack in the DFT code, 10 runs (369 atoms): 423 to 1,060 s each on 16 vCPUs (Intel Xeon)."]}